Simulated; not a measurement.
{"formula": "GaSe", "space_group": "C2/m", "property": "point defect", "of": {"defect": "Sb on Se's site", "site": ["Se", "4i", 0.3438, 0, 0.3202]}, "method": {"name": "HSE06 supercell at one k-point, with the atoms held where r²SCAN+rVV10 left them after a search in PBEsol, and corrected for its size", "program": "VASP 6.6.1, with our DFT code for the band gap and the permittivities, and pydefect 0.10.1 for the correction"}, "notes": ["Only the nearest neighbours are listed, so longer bonds may be left out.", "The remaining notes are on the crystal's structure and ground state.", "The gap in r²SCAN+rVV10 is typically 20 to 30% too narrow, by our tests."], "caution": "Some of these results are doubtful; see the notes after them.", "structure": {"cell": {"a": 16.601, "b": 3.757, "c": 9.818, "beta": 104.74}, "sites": [["Ga", "4i", 0.0665, 0, 0.0876], ["Ga", "4i", 0.2539, 0, 0.699], ["Ga", "4i", 0.3623, 0, 0.5754], ["Se", "4i", 0.0441, 0, 0.3296], ["Se", "4i", 0.3438, 0, 0.3202], ["Se", "4i", 0.3423, 0, 0.9418]], "relaxed_in": "r²SCAN+rVV10", "starting_structure": "a calculated one from the Alexandria database"}, "values": {"host_band_gap_eV": 2.15, "stable_charges": [1, 0, -1], "transition_levels": [{"charges": "+1/0", "above_valence_band_eV": 0.1, "below_conduction_band_eV": 2.05}, {"charges": "0/-1", "above_valence_band_eV": 0.56, "below_conduction_band_eV": 1.6}]}, "ground_state": {"method": "r²SCAN+rVV10", "program": "our DFT code", "energy_above_hull_meV_per_atom": 17, "magnetic_order": "none"}, "notes_on_the_results": {"notes": ["Charges from +1 to −1 were calculated, in a supercell of 48 atoms whose images lie 10.0 Å apart. There, at one mean-value k-point, away from Γ, VASP relaxed eleven defect structures with PBEsol, and then, with r²SCAN+rVV10, the best at each charge that the defect held. A relaxation stops, often at its first step in the second functional, once it is predicted to gain under 4 meV more in the first or 8 meV in the second, and that gain is counted. One that runs out of steps may have up to 50 meV left. The size correction (after Kumagai and Oba) uses a static permittivity of 6.2 to 11.2 by axis. Of three sites it is on the one that is lowest at a charge of −1, by 0.08 and 0.12 eV in PBEsol. Its other charges were started only there, and on another site its levels may differ.", "VASP then ran HSE06 on three of the defect's structures and on the perfect cell, with the atoms held. Those are the states that were stable in r²SCAN or might become so, and the hybrid hasn't tested any other charge. The valence-band top is the perfect cell's highest level, moved by r²SCAN's step from its k-point to the true top, and the gap of 2.2 eV is HSE06's by our DFT code.", "As the Fermi level rises through the gap, the defect's charge goes from +1 to 0, then −1. (+1/0) lies 0.10 eV above the valence-band top and 2.05 eV below the conduction-band bottom. (0/−1) lies 0.56 eV above the valence-band top and 1.60 eV below the conduction-band bottom.", "Counting from the valence-band top, the study from r²SCAN+rVV10's energies, in the same gap, has (+1/0) at 0.09 eV; (0/−1) at 0.54 eV. Not all of that study's levels are settled.", "At a charge of −1, it has 3 Ga at 2.60 Å, where Se had 3 Ga at 2.45 Å, and lies 0.5 Å off the site. At a charge of 0, with one unpaired electron and 37% of the atoms' spin on one Sb, it has 3 Ga at 2.59 Å, where Se had 3 Ga at 2.45 Å. At a charge of +1, it has 3 Ga at 2.56 Å, where Se had 3 Ga at 2.45 Å.", "The level (+1/0) lies so near the valence-band top that the charge +1 may not be stable.", "The remaining notes are on the crystal's structure and ground state.", "The crystal lies 17 meV per atom above another structure of this formula, a measured one (COD 2105478) in space group P-6m2."], "on_the_method": {"known_error": "Only two deep acceptors' levels were checked, which were 0.06 and 0.13 eV deeper than measured."}}, "run_times": {"this_property": ["Our DFT code, r²SCAN single point, 2 runs (12 atoms): 20 s (36 k-points) and 36 s (144 k-points) on 4 vCPUs (AMD EPYC).", "Our DFT code, r²SCAN single point with band energies (12 atoms, 36 k-points, bands at 61 k-points): 8 s on 16 vCPUs (AMD EPYC).", "Our DFT code, r²SCAN single point with band energies (12 atoms, 36 k-points, bands at 5 k-points): 16 s on 4 vCPUs (AMD EPYC).", "Our DFT code, HSE06 single point with band energies (12 atoms, 36 k-points, bands at 3 k-points): 1.9 min on 16 vCPUs (Intel Xeon).", "Our DFT code, r²SCAN single point with band energies (12 atoms, 60 k-points, bands at 4 k-points): 12 s on 4 vCPUs (Intel Xeon).", "Our DFT code, r²SCAN DFPT Γ-point phonons, permittivity and Born charges with their ground state (12 atoms, 60 k-points, further k-points of its own for the field's response): 95 s on 16 vCPUs (Intel Xeon).", "pydefect, finite-size charge corrections, 12 runs: 2 to 3 s each on 4 vCPUs (Intel Xeon), summing to 26 s.", "Its runs, timed or not, include those on the perfect crystal, and the semilocal search for the defect's structures."]}}